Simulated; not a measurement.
{"formula": "YAu2Sn", "space_group": "P6_3/mmc", "property": "Mössbauer parameters", "of": {"nucleus": "119Sn"}, "method": {"name": "r²SCAN", "program": "dft", "known_error": "In our tests its isomer shifts missed 27 measured ones by 0.12 mm/s on average, and its splittings were typically a quarter off, and too large for tin(II)."}, "notes": ["The parameters are for atoms at rest. Velocities are for the γ ray of 23.87 keV. The splitting has the sign of eQVzz, for the excited level's tabulated quadrupole moment Q of −132 mb (Stone, IAEA, INDC(NDS)-0833, 2021).", "The isomer shift is against CaSnO₃ or SnO₂, from the density at the nucleus by a straight line that is fitted to the measured shifts of 27 sites. How well it ranks similar crystals hasn't been tested.", "Spin–orbit coupling is left out, which can move the gradients at and beside Au and Sn. In our tests it moved some heavy elements' by next to nothing, and Bi's in Bi₂Se₃ by over half."], "values": {"sites": {"Sn": {"isomer_shift_mm_per_s": 1.73, "quadrupole_splitting_mm_per_s": 0.39, "Vzz_1e21_V_per_m2": -4.73, "asymmetry": 0, "Vzz_axis": "along c"}}}, "structure": {"cell": {"a": 4.642, "c": 9.486}, "sites": [["Y", "2c", "1/3", "2/3", 0.25], ["Au", "4f", "1/3", "2/3", 0.6008], ["Sn", "2a", 0, 0, 0]], "relaxed_in": "r²SCAN", "starting_structure": "a calculated one from the Open Quantum Materials Database"}, "ground_state": {"method": "r²SCAN", "program": "dft", "energy_above_hull_meV_per_atom": 19, "magnetic_order": "none"}, "notes_on_the_results": {"notes": ["By Löwdin's projections, Sn's valence shell holds 1.51 s and 3.24 p electrons, of which the p orbital along the axis of Vzz holds 1.11 electrons, and the two across it 1.07 each on average. These counts move charge from anions to cations, so they compare only between sites with like neighbours, and to about 0.03 electron. In our tests an imbalance of under 0.2 electron followed the gradient poorly. In a few test crystals an s electron was worth about +3.6 mm/s of shift, and a p electron −0.4."]}, "run_times": {"this_property": ["r²SCAN single point with electric field gradients (8 atoms, 2,700 k-points): 11 s on 16 vCPUs (AMD EPYC).", "r²SCAN single point with electric field gradients (8 atoms, 1,372 k-points): 21 s on 4 vCPUs (AMD EPYC).", "r²SCAN single point (8 atoms, 726 k-points): 18 s on 4 vCPUs (AMD EPYC).", "Together these used 5.5 vCPU-minutes."]}}